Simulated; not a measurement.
{"formula": "Ta4Ru2N", "space_group": "Fd-3m", "property": "electric field gradients and quadrupole couplings", "method": {"name": "r²SCAN", "program": "dft", "known_error": "In our tests on 74 crystals, 83 quadrupole couplings of various elements lay typically 10% from the measured ones, and within 25% four times in five, though small ones can be far off."}, "notes": ["The gradients are for atoms at rest. Vzz is the tensor's principal value of largest size. A coupling is the size of eQVzz/h, for the isotope's tabulated quadrupole moment Q (Stone, IAEA, INDC(NDS)-0833, 2021). A site's number counts its element's sites in the structure's order.", "Spin–orbit coupling is left out, which can move the gradients at and beside Ta. In our tests it moved some heavy elements' by next to nothing, and Bi's in Bi₂Se₃ by over half."], "caution": "Some of these results are doubtful; see the notes after them.", "values": {"sites": {"Ta1": {"Vzz_1e21_V_per_m2": -9.9, "asymmetry": 0.0, "isotope": "181Ta", "quadrupole_coupling_size_MHz": 759, "highest_NQR_line_MHz": 163}, "Ta2": {"Vzz_1e21_V_per_m2": -17.9, "asymmetry": 0.22, "isotope": "181Ta", "quadrupole_coupling_size_MHz": 1369, "highest_NQR_line_MHz": 292}, "Ru": {"Vzz_1e21_V_per_m2": 3.49, "asymmetry": 0.0, "isotope": "101Ru", "quadrupole_coupling_size_MHz": 38.8, "highest_NQR_line_MHz": 11.6}, "N": {"Vzz_1e21_V_per_m2": 0.39, "asymmetry": 0.0, "Vzz_axis": "along ⟨111⟩", "isotope": "14N", "quadrupole_coupling_size_MHz": 0.193, "highest_NQR_line_MHz": 0.144}}}, "structure": {"origin_choice": 2, "cell": {"a": 11.852}, "sites": [["Ta", "16c", 0, 0, 0], ["Ta", "48f", 0.441, 0.125, 0.125], ["Ru", "32e", 0.2161, 0.2161, 0.2161], ["N", "16d", 0.5, 0.5, 0.5]], "relaxed_in": "r²SCAN", "starting_structure": "a guess, made by putting other elements into another crystal's structure, and relaxing or resizing it with learned potentials"}, "ground_state": {"method": "r²SCAN", "program": "dft", "energy_above_hull_meV_per_atom": 40, "magnetic_order": "none"}, "notes_on_the_results": {"notes": ["Among the atoms of N, Vzz lies along 4 different directions.", "By Löwdin's projections, N's p orbital along the axis of Vzz holds 1.39 electrons, and the two across it 1.40 each on average. These counts move charge from anions to cations, so they compare only between sites with like neighbours, and to about 0.03 electron. In our tests an imbalance of under 0.2 electron followed the gradient poorly.", "At Ta1, Ta2 and Ru, a coarser mesh of k-points may change the gradient by up to a quarter, or by 0.04 × 10²¹ V/m² where it is small."]}, "run_times": {"this_property": ["r²SCAN single point with electric field gradients (28 atoms, 6×6×6 k-mesh): 17 s on 16 vCPUs (Intel Xeon).", "r²SCAN single point with electric field gradients (28 atoms, 5×5×5 k-mesh): 37 s on 4 vCPUs (Intel Xeon).", "r²SCAN single point (28 atoms, 6×6×6 k-mesh): 21 s on 16 vCPUs (Intel Xeon).", "Together these used 13 vCPU-minutes."]}}